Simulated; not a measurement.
{"formula": "NbMn3Pt12", "space_group": "P4/mmm", "property": "orbital make-up of the electronic states", "method": {"name": "r²SCAN, with Löwdin's projections of the states", "program": "our DFT code", "known_error": "In our tests on 61 crystals, our DFT code and VASP agreed within 0.05 eV on a centre and 1 point on a share nine times in ten, but another choice of orbitals often changes a share by 10 to 60% of itself, and typically moves a centre by 0.1 eV, or by 0.3 for an early metal's d and 0.7 for a metal's p."}, "notes": ["Our DFT code projects the states on free atoms' orbitals, made orthogonal by Löwdin's method, and our own script averages over energy, so counts and shares are approximate.", "A shell's centre is the mean energy of the middle 80% of its filled states, over all its element's atoms, and its marks are the means around their 10% and 90% points. Its count includes its share of the bonds, so a formally empty shell has one too.", "Energies are from the Fermi level, and states are counted down to −12 eV, or −17 for Nb 4d. A shell may have gaps between its marks, so its centre is a mean and needn't be a level. Weight in a distant band can pull a mark far out, and the centre too.", "Densities of states are of both spins, and are converged to about 5%, except beside narrow peaks and in dips. Those at the Fermi level are averaged over about 0.1 eV, so beside a steep edge they take in its tail.", "The rest of the states lies in shells that aren't named, such as most elements' outer s, or in no orbital, as between the atoms. Most metals' empty p shells aren't projected on, so their neighbours' counts and shares take in part of that weight.", "These states are calculated without spin–orbit coupling, which would split Pt 5d.", "The remaining notes are on the crystal's structure and ground state.", "r²SCAN can give a metal moments that are too large, or that the real one lacks, and can choose the wrong order."], "caution": "The crystal's structure or ground state is in some doubt; see the notes after the results.", "structure": {"cell": {"a": 3.935, "c": 15.657}, "sites": [["Nb", "1a", 0, 0, 0], ["Mn", "1b", 0, 0, 0.5], ["Mn", "2g", 0, 0, 0.2548], ["Pt", "1c", 0.5, 0.5, 0], ["Pt", "1d", 0.5, 0.5, 0.5], ["Pt", "2h", 0.5, 0.5, 0.2506], ["Pt", "4i", 0, 0.5, 0.1245], ["Pt", "4i", 0, 0.5, 0.376]], "relaxed_in": "r²SCAN", "starting_structure": "a calculated one from the Alexandria database"}, "values": {"filled_shells": {"Nb 4d": {"electrons_per_atom": 4.1, "centre_eV": -3.95, "lower_mark_eV": -6.8, "upper_mark_eV": -0.9}, "Mn 3d": {"electrons_per_atom": 5.5, "centre_eV": -2.91, "lower_mark_eV": -5.2, "upper_mark_eV": -1.0}, "Pt 5d": {"electrons_per_atom": 9.0, "centre_eV": -3.58, "lower_mark_eV": -6.1, "upper_mark_eV": -1.0}}, "states_at_the_fermi_level_per_eV_per_atom": 0.64, "mean_states_per_eV_per_atom_in_ranges_from_the_fermi_level": {"−1.5 to 0 eV": 0.93, "−0.3 to 0 eV": 0.7, "0 to 0.3 eV": 0.58, "0 to 1.5 eV": 0.47}, "shares_at_the_fermi_level_percent": {"Pt 5d": 82, "Mn 3d": 5, "Nb 4d": 4, "the rest": 9}, "states_at_the_fermi_level_per_eV_per_atom_of_its_element": {"Nb 4d": 0.37, "Mn 3d": 0.17, "Pt 5d": 0.69}}, "ground_state": {"method": "r²SCAN", "program": "our DFT code", "energy_above_hull_meV_per_atom": 4, "magnetic_order": "antiferromagnetic", "kind_of_order_is_decided_in_this_method": false}, "notes_on_the_results": {"notes": ["Within 1.5 eV of the Fermi level the density of states, per eV and atom and averaged over about 0.1 eV, is highest (1.24) at −0.90 eV. Within 1.5 eV of the Fermi level it is lowest (0.26) at +0.75 eV.", "The remaining notes are on the crystal's structure and ground state.", "The magnetic order is undecided, since the lowest states are too close to rank with confidence."]}, "run_times": {"this_property": ["Our DFT code, r²SCAN single point with density of states (32 atoms, 243 k-points, 867-point k-mesh for the density of states, spin-polarised): 2.8 min on 16 vCPUs (AMD EPYC)."]}}